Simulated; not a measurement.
{"formula": "Ta2V3Mo6", "space_group": "C2/m", "property": "magnetic ground state among collinear orders", "method": {"name": "r²SCAN", "program": "dft", "known_error": "On metals of V to Ni other than oxides and halides in our tests, it told rightly whether a magnet has a net moment or is an antiferromagnet in 82 of 96, made strong magnets' net moments 14% too large on average, and gave moments to 13 of 22 that have no magnetic order. Its competing phases and elements may have used any of our builds. Put on one zero, their energies agreed within 0.13 meV per atom in nine of ten, but about one magnetic run in fifty ended in another state."}, "notes": ["The moments are spins alone, and a site's is that within a sphere whose radius is about 0.4 of its atom's shortest bond.", "A label such as V1 counts that element's sites, in the structure's order.", "The values with spin–orbit coupling rest on a further run, with no atom moved and the spins started along c. All the others leave it out.", "Plain r²SCAN's moments in the antiferromagnetic metals that we tested were about right where the measured ones are large, but 1 to 2 μB too high where those are about 2 μB or less. Plain r²SCAN also gives moments, small or large, to many metals that have no magnetic order."], "caution": "Some of these results are doubtful; see the notes after them.", "values": {"magnetic_order": "antiferromagnetic", "kind_of_order_is_decided_in_this_method": false, "net_moment_μB_per_formula_unit": 0.0, "site_moments_μB": {"V1": [0.57, -0.57], "V2": [0.03, -0.03], "Mo1": [0.03, -0.03]}, "with_spin_orbit": {"sizes_of_spin_moments_μB": {"V": {"from": 0.02, "to": 0.52}}}, "without_it_on_the_same_k_points": {"sizes_of_spin_moments_μB": {"V": {"from": 0.02, "to": 0.51}}}, "list_of_orders": [{"order": "the ground state's order (spins opposed in none of the V1–V1 pairs at 2.75 Å and all at 14.22 Å)", "energy_meV_per_magnetic_atom": -1.2}, {"order": "parallel spins", "energy_meV_per_magnetic_atom": 0}, {"order": "no moments", "energy_meV_per_magnetic_atom": 1.4}, {"order": "spins opposed in all of the V1–V1 pairs at 2.75 Å and half at 14.22 Å", "energy_meV_per_magnetic_atom": 3.5}]}, "structure": {"cell": {"a": 28.101, "b": 4.395, "c": 2.748, "beta": 93.71}, "sites": [["Ta", "4i", 0.4533, 0, 0.6359], ["V", "2a", 0, 0, 0], ["V", "4i", 0.1837, 0, 0.4543], ["Mo", "4i", 0.0943, 0, 0.7341], ["Mo", "4i", 0.272, 0, 0.1814], ["Mo", "4i", 0.3604, 0, 0.9158]], "relaxed_in": "r²SCAN", "starting_structure": "a calculated one from the Alexandria database"}, "ground_state": {"method": "r²SCAN", "program": "dft", "energy_above_hull_meV_per_atom": 81}, "notes_on_the_results": {"notes": ["By their coarse meshes of k-points, the list's energies can be several meV off.", "The magnetic order is undecided, since the lowest states are too close to rank with confidence. One of them has a net moment of 0.5 μB per formula unit, and the values are for another. Spins are parallel out to 14.07 Å, and opposed in all of the V1–V1 pairs at 14.22 Å and in none at 14.28 Å. The spins form alternating (100) layers, 14.0 Å apart. DFT often gives a metal weak moments that the real one lacks, so this one's may not be real.", "This is the lowest state found from eight collinear starts. The list's distances and energies, per magnetic atom, are from rougher runs with fewer k-points, on the structure relaxed from parallel spins. With the two compared states relaxed and with the full k-points, this state lies 0.6 meV per magnetic atom below parallel spins. The atoms that count as magnetic here are 1/3 of the V."]}}